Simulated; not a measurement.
{"formula": "Ba2OS", "space_group": "Cmc2_1", "property": "refractive index and optical absorption", "method": {"name": "r²SCAN+rVV10 by independent particles, moved to HSE06's gap, without excitons, local fields, phonons or spin–orbit coupling", "program": "dft", "known_error": "In our tests on 54 crystals with direct gaps over 1.2 eV, it missed the refractive index measured below the gap by 3% on average, while Abbe numbers were about a quarter too high, and absorption near the edge was often only half the measured."}, "notes": ["The onsets share the error of HSE06's gap. In our tests on 150 semiconductors to which it gave 1 to 4 eV, HSE06 missed the measured gap by 0.3 eV on average, and was up to about 1 eV too narrow in ionic ones.", "The remaining notes are on the crystal's structure and ground state.", "The gap in r²SCAN+rVV10 is typically 20 to 30% too narrow, by our tests."], "caution": "The crystal's structure or ground state is in some doubt; see the notes after the results.", "structure": {"cell": {"a": 4.356, "b": 16.858, "c": 6.476}, "sites": [["Ba", "4a", 0, 0.064, 0], ["Ba", "4a", 0, 0.3286, 0.0591], ["O", "4a", 0, 0.0791, 0.6163], ["S", "4a", 0, 0.3151, 0.572]], "relaxed_in": "r²SCAN+rVV10", "starting_structure": "a calculated one from the Open Quantum Materials Database"}, "values": {"refractive_index_at_long_wavelengths": 1.99, "electronic_permittivity": 3.97, "refractive_index_at_589_nm": 2.07, "refractive_index_at_589_nm_by_polarisation": {"along a": 2.07, "along b": 2.09, "along c": 2.05}, "birefringence_at_long_wavelengths": 0.025, "birefringence_at_589_nm": 0.039, "abbe_number": 17, "onset_of_direct_absorption_at_1_per_μm_eV": 3.55, "onset_above_band_gap_eV": 0.28, "onset_of_direct_absorption_at_10_per_μm_eV": 4.01, "direct_absorption_at_589_nm_per_μm": 0, "efficiency_of_an_ideal_solar_cell_0.5_μm_thick_by_direct_absorption_percent": 1.1}, "ground_state": {"method": "r²SCAN+rVV10", "program": "dft", "energy_above_hull_meV_per_atom": 129, "magnetic_order": "none"}, "notes_on_the_results": {"notes": ["Every transition is moved up by 0.76 eV, which makes the least direct gap 3.32 eV, as in HSE06. The band gap in HSE06 is 3.28 eV, and without phonons nothing is absorbed between the two.", "The transition across r²SCAN+rVV10's least direct gap, at Γ, is weak: its Kane energy 2|p|²/m is 0.12 eV, as a mean over polarisations (0.00 along a, 0.00 along b and 0.37 along c). The first transition at that point whose mean Kane energy is 1 eV or more lies 0.60 eV higher.", "Some polarisation reaches 1 per μm at 3.55 eV, and at 3.76 eV all of them do, a spread of 0.21 eV. By axis, it is first reached at 3.55 eV along a, 3.57 eV along b and 3.76 eV along c.", "Up to 10 eV, the mean ε₂, smoothed by 0.1 eV, has a peak of 5.3 at 8.4 eV.", "The remaining notes are on the crystal's structure and ground state.", "Another structure of this formula, one built by analogy with a form of Ba₂OTe, in space group P4/nmm, lies 32 meV per atom below the crystal."]}, "run_times": {"this_property": ["HSE06 single point (8 atoms, 48 k-points): 12 s on 16 vCPUs (AMD EPYC).", "r²SCAN+rVV10 single point with independent-particle optics (8 atoms, 80 k-points, 40-point k-mesh for the optics, 95 bands, k·p interpolation between the k-points): 32 s on 4 vCPUs (AMD EPYC).", "r²SCAN+rVV10 single point with independent-particle optics (8 atoms, 80 k-points, 1 k-point for the optics, 39 empty bands): 21 s on 4 vCPUs (AMD EPYC).", "Together these used 6.7 vCPU-minutes."]}}